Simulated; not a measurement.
{"formula": "In7AlP8", "space_group": "F-43m", "property": "barrier to an ion's migration", "of": {"ion": "Al", "charge": 3, "mechanism": "interstitial", "path": "the easiest"}, "method": {"name": "HSE06 in a supercell, on paths from nudged elastic bands in the learned potential PET-MAD", "program": "The DFT code, with UPET 0.3.1 and ASE 3.30 for the paths", "known_error": "In our tests on 21 barriers of charged defects in insulators, nearly all of them vacancies, HSE06 missed the measured one by 0.16 eV on average and was too low in 17, where r²SCAN missed by 0.13 eV; none of those had a charge of over 2, for which supercells err more."}, "notes": ["The barrier is the least energy, above the lowest form of one isolated interstitial, at which the hops that were found join into an endless path. The energy to make the interstitial, its binding to other defects, and zero-point motion are left out.", "The potential's own values and the hops' lengths come from structures that the learned potential PET-MAD relaxed and DFT didn't. The potential was trained on r²SCAN, and has no notion of charge.", "HSE06 samples the supercell's whole zone with one special k-point.", "The limiting hop is that of DFT's path, and needn't be the one that sets the potential's own barrier.", "Within one search, any second potential only recalculates the energies, with no atom moved, and its figures aren't given here.", "Fixed settings of the search for hops, unless a run says otherwise: BFGS relaxes the defect's forms to 0.015 eV/Å or for 150 steps, whichever comes first. A band starts with 5 to 9 images between its ends, and has springs of 1 eV/Å² and the improved tangent. FIRE moves it to 0.3 eV/Å or for 25 steps, and then, with its top image climbing and looser limits for the others, to 0.04 eV/Å or for 80 steps. A band that passes a resting place is split there. A top image that hasn't settled is then moved on its own, by BFGS. A hop is given up if its ends relax to other places, if over 0.12 eV/Å is left on its top image, or if an atom jumps over 2.2 Å between images. In a larger cell BFGS relaxes each form and saddle to 0.01 eV/Å or for 110 steps, with a saddle kept from moving along its band. Any band still running 120 minutes into the search is stopped, and so is any relaxation at 180 minutes.", "Fixed settings of DFT's correction of a hop: it takes up to 10 quasi-Newton steps, which start from the potential's force constants and move no atom over 0.2 Å. They end once the next is predicted to change the energy by under 0.02 eV, or 0.06 after the last that is allowed, and that change is added. A saddle whose first forces reach 0.15 eV/Å (rms) is also tested by a step off it, if any step is left. HSE06 takes its own such steps after the semilocal functional's, from that one's geometry and force constants wherever it has settled the cell.", "The remaining notes are on the crystal's structure and ground state.", "The gap in r²SCAN+rVV10 is typically 20 to 30% too narrow, by our tests."], "caution": "Some of these results are doubtful; see the notes after them.", "structure": {"cell": {"a": 11.663}, "sites": [["In", "4a", 0, 0, 0], ["In", "24g", 0.0006, 0.25, 0.25], ["Al", "4b", 0.5, 0.5, 0.5], ["P", "16e", 0.3806, 0.3806, 0.3806], ["P", "16e", 0.875, 0.875, 0.875]], "relaxed_in": "r²SCAN+rVV10", "starting_structure": "an ordered model of a disordered alloy, made by putting other elements into a structure from the Materials Project or the Crystallography Open Database and relaxing it with the learned potential PET-OMat"}, "values": {"barrier_eV": 1.53, "path_crosses_the_crystal": "in all three directions", "hops_calculated_in_DFT": [{"between": "form B and form D", "length_Å": 2.06, "direction": "along ⟨111⟩", "saddle_above_the_lowest_form_eV": 1.49}, {"between": "form A and form D", "length_Å": 2.71, "saddle_above_the_lowest_form_eV": 1.53}], "energy_above_the_lowest_form_eV": {"form B": 0.0, "form A": 0.04, "form D": 1.49}, "neighbours_of_the_moving_ion": {"at_the_limiting_saddle": "3 P at 2.53 to 2.57 Å and 3 In at 2.79 to 2.98 Å", "nearest_other_atom_there": "Al at 2.71 Å", "nearest_P_there_had_they_not_moved": "2.71 Å"}, "by_the_learned_potential_alone": {"barrier_without_size_correction_eV": null, "energies_along_the_limiting_hop_without_size_correction_eV": [0.0, 0.31, 0.87, 1.11, 1.0, 1.02, 0.91], "limiting_hop_bows_by_Å": 0.3}}, "ground_state": {"method": "r²SCAN+rVV10", "program": "dft", "energy_above_hull_meV_per_atom": 9, "magnetic_order": "none"}, "notes_on_the_results": {"notes": ["The supercell has 64 atoms and repeats every 11.7 Å, with the crystal's lattice held. The interstitial is made by adding Al³⁺, against a uniform background charge, so no polaron goes with it. A real interstitial may take a lower charge than that. The lattice is r²SCAN+rVV10's, and HSE06's own could give another barrier. Nothing is added to HSE06 for the dispersion forces that the ground state's method has. The potential has no notion of charge, so its own energies may be those of another charge.", "As the potential relaxes it in this supercell, without DFT, the interstitial can rest in several forms. Form A is at (0.00, 0.25, 0.00), with 4 P at 2.43 Å and 5 In at 3.09 Å. Form B, which is 0.04 eV higher, is at (0.25, 0.25, 0.75), with 4 P at 2.43 Å and 6 In at 3.10 Å. Form C, which is 0.70 eV higher, is at (0.25, 0.25, 0.25), with 4 P at 2.57 Å and 6 In at 3.06 Å. Form D, which is 0.91 eV higher, is at (0.15, 0.65, 0.15), with 3 P at 2.55 Å and 3 In at 2.77 Å.", "The barrier isn't corrected for the strain between the defect and its periodic copies, which is often worth 0.1 eV. The potential's correction, from a cell of 256 atoms (20.2 Å), wasn't applied, since the potential is too far from HSE06 here.", "For comparison, r²SCAN+rVV10 by the DFT code puts the limiting saddle 1.49 eV above the same form of the interstitial, in the same supercell, where HSE06 has 1.53.", "On the interstitial and the saddle as r²SCAN+rVV10 had relaxed them, HSE06 found forces of 0.04 and 0.06 eV/Å (rms), so small that the gain from relaxing was only estimated.", "The potential's own barrier has no value, since the interstitial's forms shift against each other by 0.21 eV between supercells of 64 and 256 atoms. Taken as they stand, its energies give 1.14 eV in this supercell.", "The search follows a limited number of forms and hops, and can miss a lower path. Of 3 candidate hops, 2 were followed to a saddle."]}, "run_times": {"this_property": ["HSE06 single point, 6 runs: from 16 s (16 atoms, 16 k-points) to 61 s (65 atoms, 1 k-point, charged cell) on 16 vCPUs (AMD EPYC), summing to 4.7 min.", "r²SCAN+rVV10 single point, 23 runs: from 7 s (16 atoms, 16 k-points) to 30 s (65 atoms, 1 k-point, charged cell) on 4 vCPUs (AMD EPYC), summing to 8.7 min.", "The learned potential PET-MAD, relaxations and nudged elastic bands for an interstitial's hops (65 atoms, at least 2 paths, minima and saddles relaxed again with 257 atoms): 12 min on 16 vCPUs (Intel Xeon).", "The learned potential PET-MAD, finite-difference Hessian to precondition DFT's steps, 5 runs (65 atoms): 43 to 56 s each on 4 vCPUs, summing to 4.3 min.", "Together these used 5.4 vCPU-hours."]}}